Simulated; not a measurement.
{"formula": "Na2PrErSe4", "space_group": "P2/m", "property": "refractive index and optical absorption", "method": {"name": "r²SCAN+rVV10 by independent particles, moved to HSE06's gap, without excitons, local fields, phonons or spin–orbit coupling", "program": "our DFT code", "known_error": "We have no test with 4f electrons held in the core, and in our tests on 54 other crystals with direct gaps over 1.2 eV, it missed the refractive index measured below the gap by 3% on average."}, "notes": ["The 4f electrons of Pr and Er are held in the core, so every transition from or to them is missing, and the real crystal can absorb light below these onsets.", "The onsets share the error of HSE06's gap. In our tests on six semiconductors with 4f electrons in the core, HSE06's gap was narrower than the measured one, mostly an edge of absorption, by 0.35 eV on average and by up to 0.6.", "The remaining notes are on the crystal's structure and ground state.", "Pr and Er are calculated as trivalent, with their 4f electrons held in the core, so those moments and levels are left out. Their PAW files are pslibrary's, regenerated with an added f projector that was set by agreement with VASP.", "The gap in r²SCAN+rVV10 is usually too narrow, but the 4f levels that are left out, above all Pr's and Tb's, can really lie inside a wide gap, and make the real one narrower still."], "values": {"refractive_index_at_long_wavelengths": 2.39, "electronic_permittivity": 5.71, "refractive_index_at_589_nm": 2.56, "refractive_index_at_589_nm_by_polarisation": {"perpendicular to the ab plane": 2.43, "along b": 2.62, "along a": 2.63}, "birefringence_at_long_wavelengths": 0.144, "birefringence_at_589_nm": 0.198, "abbe_number": null, "onset_of_direct_absorption_at_1_per_μm_eV": 3.21, "onset_above_band_gap_eV": 0.69, "onset_of_direct_absorption_at_10_per_μm_eV": 3.42, "direct_absorption_at_589_nm_per_μm": 0, "efficiency_of_an_ideal_solar_cell_0.5_μm_thick_by_direct_absorption_percent": 4.3}, "structure": {"cell": {"a": 7.24, "b": 4.173, "c": 7.286, "beta": 109.31}, "sites": [["Na", "1a", 0, 0, 0], ["Na", "1e", 0.5, 0.5, 0], ["Pr", "1f", 0, 0.5, 0.5], ["Er", "1g", 0.5, 0, 0.5], ["Se", "2m", 0.258, 0, 0.7391], ["Se", "2n", 0.2664, 0.5, 0.2668]], "relaxed_in": "r²SCAN+rVV10", "starting_structure": "a calculated one from the Alexandria database"}, "ground_state": {"method": "r²SCAN+rVV10", "program": "our DFT code", "energy_above_hull_meV_per_atom": 11, "magnetic_order_without_4f_moments": "none"}, "notes_on_the_results": {"notes": ["Every transition is moved up by 0.44 eV, which makes the least direct gap 2.52 eV, as in HSE06. That is also its band gap.", "The transition across r²SCAN+rVV10's least direct gap, at Γ, is weak: its Kane energy 2|p|²/m is 0.09 eV, as a mean over polarisations. That is summed over the 2 transitions within about 0.03 eV of the lowest. The first transition at that point whose mean Kane energy is 1 eV or more lies 0.90 eV higher.", "Direct absorption that is under 1 per μm, but can still matter in a thick piece, begins at the least direct gap of 2.52 eV.", "Some polarisation reaches 1 per μm at 3.12 eV, and at 3.34 eV all of them do, a spread of 0.23 eV. The first polarisation lies along b and the last at 13° from c, 90° apart.", "Up to 10 eV, the mean ε₂, smoothed by 0.1 eV, has peaks of 9.2 at 3.9 eV and 10 at 6.5 eV.", "The mean index rises by 0.1643 from 656 to 486 nm, for an Abbe number of 9.5, which doesn't count, since the crystal absorbs at or near those wavelengths.", "Sunlight (AM1.5G) offers 5.9 mA/cm² above the band gap of 2.52 eV, of which a film 500 nm thick on a mirror, with no reflection at its front, absorbs 2.1. With only the radiative loss of a perfect absorber with that gap, a film's efficiency would be 4.3%."]}, "run_times": {"this_property": ["Our DFT code, HSE06 single point with band energies (8 atoms, 48 k-points, bands at 4 k-points): 1.8 min on 16 vCPUs (Intel Xeon).", "Our DFT code, r²SCAN+rVV10 single point with independent-particle optics (8 atoms, 80 k-points, 101 bands, k·p interpolation between the k-points): 86 s on 4 vCPUs (Intel Xeon).", "Our DFT code, r²SCAN+rVV10 single point with independent-particle optics (8 atoms, 80 k-points, 1 k-point for the optics, 25 empty bands): 40 s on 4 vCPUs (Intel Xeon).", "Together these used 37 vCPU-minutes."]}}